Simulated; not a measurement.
{"formula": "Ta5Sb4", "space_group": "I4/m", "property": "optical response and colour of a metal", "method": {"name": "r²SCAN", "program": "dft", "known_error": "In our tests on 21 metals, its reflectance near 633 nm missed the measured one by 4 percentage points in the median, but by 19 to 28 in copper, TiN and AuAl₂, and in an earlier test by 38 in VN."}, "notes": ["The spectrum is that of independent particles, without local fields or spin–orbit coupling. The free electrons' damping isn't calculated, but taken as 0.1 eV. The transitions between bands are smeared by 0.1 eV, and their lifetimes, which would smooth peaks and dips, are left out.", "A reflectance is a flat surface's at normal incidence, and the colour is that of its mirror reflection in daylight. They and ε are means over polarisations. The film is free-standing and has that mean ε, and the sunlight is AM1.5G. The sphere is far smaller than the wavelength, and a value for a range is a mean over photon energy.", "The lowest plasmon is taken as the first energy at which ε₁ rises through zero with an ε₂ under 2, or under 5 if that zero is sharp. The strongest peak of energy loss can lie far higher. Over 8 eV ε₁ often grazes zero, so the plasmon can be many eV wide, and another zero could have counted. Its energy hasn't been tested against measurement."], "caution": "The crystal's structure or ground state is in some doubt; see the notes after the results.", "values": {"unscreened_plasma_energy_of_free_electrons_eV": 2.89, "least_unscreened_plasma_energy_over_polarisations_eV": 2.77, "polarisation_of_plasmon_and_onset": "along c", "lowest_plasmon_eV": 19.38, "interband_onset_eV": null, "reflectance_percent": {"450 nm": 45, "550 nm": 48, "633 nm": 51, "650 nm": 52}, "permittivity_at_633_nm": {"ε1": 3.1, "ε2": 20}, "interband_ε2": {"0.5 eV": 54, "0.75 eV": 38, "1 eV": 35, "1.25 eV": 29, "1.5 eV": 27, "2 eV": 19, "3 eV": 13, "5 eV": 11}, "colour_CIELAB": {"L*": 75, "a*": 1, "b*": 4, "C*": 4}, "sunlight_absorbed_by_an_opaque_piece_percent": 47, "daylight_through_a_10_nm_film_percent": 26, "width_of_hyperbolic_range_eV": 0.0, "absorption_of_a_small_sphere_in_water_um2_per_um3": {"400 to 700 nm": 14, "700 to 1350 nm": 4.8}, "mean_interband_ε2_from_800_to_2500_nm": 36}, "structure": {"cell": {"a": 10.311, "c": 3.565}, "sites": [["Ta", "2a", 0, 0, 0], ["Ta", "8h", 0.3125, 0.3729, 0], ["Sb", "8h", 0.0535, 0.2941, 0]], "relaxed_in": "r²SCAN", "starting_structure": "a measured one from the Crystallography Open Database"}, "ground_state": {"method": "r²SCAN", "program": "dft", "energy_above_hull_meV_per_atom": 0, "magnetic_order": "none"}, "notes_on_the_results": {"notes": ["The free electrons' plasma energy is 2.89 eV (2.8 across c and 3.1 along c). The plasmon is given for light polarised along c, where the crystal conducts best. That polarisation's ε₁ first rises through zero at 0.40 eV, but with an ε₂ of 50 that is too damped to count as a plasmon. The lowest zero that is sharp, or has little loss, is the plasmon at 19.38 eV.", "For light polarised along c, the ε₂ of the transitions between bands is already over 1 at 0.3 eV, the lowest energy that is looked at, so no onset is given. A clear window, in which it stays under 1 just above the plasmon, is looked for only where the plasmon lies under 5 eV.", "At 633 nm, by axis, ε is 5.5 + 20i across c and −1.6 + 18i along c. Depending on the polarisation, it reflects 50% across c and 54% along c, a contrast of 4 points.", "The absorption of a small sphere of it in water has no strong, clear peak between 0.5 and 5 eV, but rises to 40 μm² per μm³ by 5 eV. The sphere's plasmon needs ε₁ near −3.5 and a small ε₂.", "From 1.53 eV to 2.11 eV, ε₁ is negative for one polarisation and positive for another, and that is the widest of several such stretches. But to count as hyperbolic it has to be larger in size than ε₂ in both, and no such range is 0.05 eV wide. Within that stretch it comes nearest at 1.76 eV, where ε is 6.6 + 20i across c and −6.4 + 24i along c.", "The remaining notes are on the crystal's structure and ground state.", "Learned potentials relaxed some other structures of this formula and put them higher, and DFT didn't calculate them, so one may still be lower."]}, "run_times": {"this_property": ["r²SCAN single point with independent-particle optics (9 atoms, 324 k-points, 80 empty bands): 32 min on 4 vCPUs (AMD EPYC)."]}}